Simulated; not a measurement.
{"formula": "LiSbS2", "space_group": "C2/c", "property": "spin–orbit splittings at the band edges", "method": {"name": "r²SCAN with spin–orbit coupling", "program": "dft", "known_error": "In our tests on 11 semiconductors with no atom heavier than tellurium, r²SCAN's split-off energies were typically 5% under the measured ones (in Carrier and Wei, arXiv:cond-mat/0403409), while its gaps are usually too narrow, and its spin splittings have had only one test against measurement (Sakano et al., arXiv:1205.3005)."}, "notes": ["The bands, and so the gap, were made self-consistent with spin–orbit coupling, with no atom moved.", "The crystal has an inversion, which with time reversal keeps every level twofold, so no band's spins are split.", "Coordinates of k are in the reciprocal axes of the conventional cell.", "The remaining notes are on the crystal's structure and ground state.", "A real form can lie above another if it is made at high pressure or temperature. DFT can also misrank two forms, as r²SCAN puts rutile above anatase, and hcp Co above bcc."], "caution": "The crystal's structure or ground state is in some doubt; see the notes after the results.", "values": {"r²SCAN_gap_without_the_coupling_eV": 0.58, "r²SCAN_gap_with_the_coupling_eV": 0.59, "valence_top_at": "zone-boundary point k = (0, 1, 0)", "conduction_bottom_at": "near k = (0.94, 0.01, −0.41)", "valence_spin_splitting_meV": 0, "valence_spin_splitting_coefficient_α_eV_Å": 0, "conduction_spin_splitting_meV": 0, "conduction_spin_splitting_coefficient_α_eV_Å": 0}, "structure": {"cell": {"a": 7.962, "b": 7.979, "c": 6.721, "beta": 126.03}, "sites": [["Li", "4e", 0, 0.1262, 0.25], ["Sb", "4e", 0, 0.6441, 0.25], ["S", "8f", 0.2288, 0.1531, 0.7422]], "relaxed_in": "r²SCAN", "starting_structure": "a calculated one from the Materials Project"}, "ground_state": {"method": "r²SCAN", "program": "dft", "energy_above_hull_meV_per_atom": 15, "magnetic_order": "none"}, "notes_on_the_results": {"notes": ["Without the coupling, neither edge is a threefold level that lies clear of the other bands, so no split-off energy is given.", "The remaining notes are on the crystal's structure and ground state.", "The crystal lies 15 meV per atom above another structure of this formula, one from our own calculations in space group Pnma.", "Without spin–orbit coupling, a narrow gap in r²SCAN of a compound of Sb, Te, Hg or Tl can be too wide as well as too narrow."]}, "run_times": {"this_property": ["r²SCAN+SOC single point with band energies (8 atoms, 100 k-points, with a search for the band edges over many further k-points): 12 s on 16 vCPUs (AMD EPYC)."]}}